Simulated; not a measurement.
{"film": "amorphous In–Ga–Zn oxide (In:Ga:Zn = 5:1:6)", "defect": "one added H", "method": "Plane-wave PAW DFT in VASP 6.6.1, with the potentials In_d, Ga_d_GW, Zn, O and H, at 450 eV, in a periodic amorphous cell of about 72 metal atoms, made self-consistent at the one k-point (¼, ¼, ¼). Each run begins with a rough one in PBEsol, which in a charged cell gives a BRMIX warning, as it starts from neutral atoms. Every run is a single point at a structure that r²SCAN relaxed in our DFT code, in a cell that a learned potential had quenched. A defect's structure is a minimum from a search about one site. It needn't be the lowest there, nor its charge the stable one. The cell has one defect for about 100 O, and a uniform background cancels any charge. Its O are matched to the perfect film's by the least movement, which also names any vacant site, and a distance from the defect is from the nearest of that site and its H. r²SCAN and LAK are meta-GGAs, and HSE06 is a screened hybrid. A shift is a core electron's binding energy, as XPS sees it, less its element's mean in the perfect cell. An initial-state shift has no hole, and is that of the depth of r²SCAN's 1s level, for the metals too. A shift with the hole comes from the cost in total energy of taking an electron from one atom's O 1s, In 3d, Ga 2p or Zn 2p shell and out of the cell, while the valence electrons relax, without spin, and the atoms and the other core electrons are held. That cost less the 1s level's depth is set against its mean over eight O, or two atoms of that metal, drawn at random from the perfect cell, and the difference is added to the initial-state shift. A defect's cell is aligned with the perfect one on the levels of the half of the atoms that lie furthest from the defect. The atoms described are any hydroxyl's O, the nearest metal to any H on metal and, where electrons are trapped, the nearby metal or pair of metals whose spheres gain most s electrons in r²SCAN. Beside an H, those must also match the metals that hold the electrons in our DFT code. If that leaves no O or no metal, the most changed one is added, which is that within 4 Å whose 1s level the defect moves most, up or down. In, Ga and Zn count as bonded to O within 2.65, 2.35 and 2.5 Å, and to H within 2.45, 2.2 and 2.25, and H to O within 1.3.", "film's_making": "The film is modelled by 7 cubic, periodic and stoichiometric cells of 162 atoms, with no surface and no hydrogen of their own. A learned potential cooled each from a melt, at 10 K/ps from 1,900 to 700 K, at no pressure. 1 more of this film's cells was dropped for beginning to crystallise. r²SCAN relaxed the cells to zero pressure, though a cube keeps a shear stress of about 1 GPa, and aged them: it put a vacancy (neutral, and +2) or a proton at each O, or a hydride beside each metal atom, relaxed, undid that and relaxed again, and kept any form that was over 0.04 eV lower with no O–O or metal–metal bond. A wider search can still find lower ones. A sputtered or ALD film isn't made so, and its structure may differ.", "known_errors": "An initial-state shift can have the wrong sign beside a defect: in our first 450 or so defects, r²SCAN's hole added 0.4 to 1.0 eV at a hydroxyl, and took 0.3 to 1.0 eV from a metal with trapped electrons, 0.2 ± 0.1 from a hydride's metal and 0.1 ± 0.2 from an O beside a vacancy. Beside a charged defect that was alone, with no free carriers, the shifts would be roughly 0.2 eV higher for each positive charge and lower for each negative one, which can be 100% of them, and that isn't added. The few drawn atoms leave the zero of the shifts with a hole unsure by about 0.04 eV, or 8% of a shift of 0.5 eV. In five defects' cells, a cutoff of 600 eV or four k-points moved r²SCAN's shifts by at most 0.01 eV, or 2% of their mean size. Between gases, such shifts were within about 5% of those of PySCF with all electrons, though each metal had only two or three gases. No larger cell was tried, and no second code has repeated a film.", "lab_check": "Against hydroxyls' measured O 1s shifts in eight crystalline hydroxides and oxyhydroxides, r²SCAN's were 14% (0.16 eV) off on average, mostly too small, which passes our bar of 25%. LAK's and HSE06's were 12% off. In amorphous InGaZnO₄, ZnGa₂O₄ and ZnAl₂O₄, seven separations of O 1s from a metal's line, less the same in that metal's own oxide, were 92% (0.23 eV) off in r²SCAN, which misses that bar, though the sources themselves scatter by 0.1 to 0.3 eV. The shifts of metal–metal bonds in GaSe and InSe had the right sign and were 33% too small, but are too few for a test. No shift at a vacancy or a hydride was checked.", "series": "XPS shifts: added H atoms in amorphous In–Ga–Zn oxide (In:Ga:Zn = 5:1:6)", "cell": {"name": "cell 2, site 112", "atoms_with_no_defect": "In30 Ga6 Zn36 O90", "side_Å": 12.76, "film's_density_g/cm³": 6.14}, "charge": "+1", "hydrogen_is": "a hydroxyl", "atoms_within_4_Å_of_the_defect_or_described_below,_by_their_numbers_in_this_cell,_xyz_in_Å": "H 162: 0.00 0.00 0.00; O 76: 0.44 0.52 0.70; Zn 63: -0.74 2.17 0.67; O 132: -0.99 -0.74 -2.07; Zn 61: 0.99 -1.45 -1.85; In 19: 2.56 0.88 0.04; O 112: -1.48 2.17 -1.10; In 18: 0.82 -0.64 2.68; O 77: 2.55 -1.04 -0.87; Zn 71: -2.41 -0.60 1.63; O 161: -2.17 1.33 1.69; O 151: 1.70 1.66 -1.96; O 136: -2.08 -2.24 0.59; In 22: -2.50 0.66 -2.00; Zn 58: -0.03 2.41 -2.34; O 97: 0.85 -2.66 1.91; O 147: 2.74 -0.01 2.05; O 95: -1.26 -1.11 3.18; In 6: -1.93 -2.66 -1.55; O 91: 0.17 -3.29 -1.54; O 99: 0.46 1.16 3.77", "atoms": [{"line": "O 1s of atom 76", "is": "a hydroxyl's O", "neighbours_(and_how_many_O_each_metal_has)": "Zn at 2.03 Å (4 O), In at 2.25 Å (6 O), In at 2.33 Å (6 O); H at 0.971 Å", "from_the_defect_Å": 0.97, "in_the_perfect_film": "Zn at 1.90 Å (4 O), In at 2.10 Å (6 O), In at 2.16 Å (6 O)", "moved_from_there_Å": 0.07, "initial-state_shift_in_r²SCAN_eV": 1.19, "of_which_the_change_from_the_perfect_film_eV": 1.89, "shift_with_the_hole_eV": {"r²SCAN": 2.0, "LAK": 2.16, "HSE06": 2.05}}, {"line": "Zn 2p of atom 63", "is": "the most changed metal within 4 Å", "neighbours": "O at 1.92, 1.94, 1.97 and 2.03 Å; nearest metal Zn at 2.89 Å", "from_the_defect_Å": 2.39, "in_the_perfect_film": "O at 1.90, 1.95, 1.98 and 2.06 Å; nearest metal Zn at 3.03 Å", "moved_from_there_Å": 0.22, "initial-state_shift_in_r²SCAN_eV": 0.11, "of_which_the_change_from_the_perfect_film_eV": 0.47, "shift_with_the_hole_eV": {"r²SCAN": 0.1, "LAK": 0.09, "HSE06": 0.09}}], "other_atoms_within_4_Å": {"columns": "the atom (and its neighbours), its distance from the defect in Å, its initial-state shift in r²SCAN, and the change in that from the perfect film, in eV", "rows": ["O 132 (In2Zn2) 2.41 0.52 0.08", "Zn 61 (4 O) 2.55 0.47 0.17", "In 19 (6 O) 2.70 0.10 0.38", "O 112 (InZn2, was InZn3) 2.85 -0.33 0.03", "In 18 (6 O) 2.88 -0.30 0.32", "O 77 (InGaZn2) 2.89 0.29 0.15", "Zn 71 (4 O) 2.97 0.09 0.01", "O 161 (InZn3) 3.05 0.01 0.10", "O 151 (In2Zn2) 3.08 0.00 0.09", "O 136 (In2Zn2) 3.11 -0.16 0.01", "In 22 (4 O) 3.27 0.17 0.08", "Zn 58 (4 O) 3.36 0.02 0.01", "O 97 (In3) 3.38 -0.17 0.06", "O 147 (In2Ga) 3.42 -0.04 0.31", "O 95 (In2Zn2) 3.59 -0.14 0.10", "In 6 (6 O) 3.64 0.04 -0.01", "O 91 (In3Zn) 3.64 0.44 0.07", "O 99 (In2GaZn) 3.97 -0.05 0.10"]}, "initial-state_shifts_in_r²SCAN_of_the_cell's_89_O_other_than_a_hydroxyl's": {"mean_change_from_the_perfect_film_of_the_11_within_4_Å_eV": 0.1, "greatest_eV": {"here": 0.78, "at_the_same_sites_in_the_perfect_film": 0.75}, "number_over_+0.8_eV": {"here": 0, "at_the_same_sites_in_the_perfect_film": 0}}, "rough_addition_to_the_shifts_beside_the_defect_if_it_were_alone,_with_no_background_or_free_carriers,_as_a_point_charge_in_the_film's_calculated_static_permittivity_eV": 0.19, "mean_seconds_for_one_hole_on_16_vCPUs,_with_the_last_two_starting_from_r²SCAN's_orbitals": {"the start in PBEsol": 239, "r²SCAN": 476, "LAK": 602, "HSE06": 3056}, "run_times": ["r²SCAN ground state, with core levels and field gradients, in VASP, 2 runs (162 to 163 atoms): 599 to 933 s each on 16 vCPUs (AMD EPYC, Intel Xeon).", "single points with a core hole in r²SCAN, then LAK, then HSE06, in VASP, 2 runs (163 atoms): 4,367 to 4,385 s each on 16 vCPUs (AMD EPYC).", "LAK ground state, with core levels and field gradients, in VASP (163 atoms): 473 s on 16 vCPUs (AMD EPYC).", "HSE06 ground state, with core levels and field gradients, in VASP (163 atoms): 3,192 s on 16 vCPUs (AMD EPYC)."]}